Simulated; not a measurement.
{"property": "core-level binding energies and their shifts (XPS)", "surface": "amorphous SiO₂ with 4.1 Si–CH₃ per nm²", "species": "Cl2 (chlorine), after a reaction on the surface. It is split into CH3Cl (with CH3 from the slab, with no bond to the surface) and Cl (bonded to the surface's Si). Within the adsorbate 1 Cl–Cl bond opened. Within the slab 1 Si–O and 1 Si–C bonds opened and 1 Si–O bond formed.", "structure_from": "r²SCAN+rVV10 in our DFT code relaxed it, after a search with a learned potential. That search was for the whole adsorbate and met this product on the way, so other products may lie lower, and the barrier to it wasn't calculated. In that functional it lies at -3.62 eV from the clean slab and the free adsorbate.", "series": ["Core levels of the products of the adsorption of chlorinating gases on amorphous SiO₂ with 4.1 Si–CH₃ per nm², changing the gas", "Core levels of the products of the adsorption of Cl2 on the metals, nitrides and oxides that meet in selective deposition, changing the surface", "Core levels of the products of the adsorption of Cl2 on amorphous SiO₂, changing how the surface is ended"], "slab": "The slab was cut from a glass that the learned potential PET-MAD-S 1.6 quenched from the melt, and that r²SCAN+rVV10 relaxed to zero stress. Its lower part is held, and the cut bonds there are capped with H or OH. That potential chose which silanols to condense, and annealed the top, and r²SCAN+rVV10 then chose among several forms. CH₃ took the place of every silanol's OH, and one Si bears two. Here its cell has 54 O, 29 Si, 24 H, 6 C and 2 Cl in all, on 1.45 nm², which makes 0.69 of the added species per nm². This is one patch of 1.5 nm² of one glass, whose sites differ from each other and from other patches'. It has strained small rings, and hollows about 5 Å deep. Its CH₃ are crowded, so taking one off can also release strain.", "definition": "A binding energy is the energy that takes one electron out of that atom's core shell, with the other electrons relaxed and the nuclei held, as in the main line of an X-ray photoelectron spectrum (XPS). It counts from the clean face's vacuum level, with the substrate's own lines held where they are on the clean face, as spectra are aligned in practice. A measured spectrum counts from the sample's Fermi level, and so lies several eV lower, so it's the distances between the lines here, the substrate's included, that compare with one. A shift is this line less the other, so that a positive one is a higher binding energy. Its initial-state part is the change in the depth of the shell's Kohn–Sham level without a hole, and its final-state part is the rest, which is negative where the hole is better screened. Satellites, multiplets and vibrations are left out.", "method": "Plane-wave PAW DFT in VASP 6.6.1, in r²SCAN, HSE06 and PBEsol, all on that one structure, with a cutoff of 450 eV, real-space projectors, Gaussian smearing of 0.05 eV, the Γ point, and the Coulomb kernel cut off across the vacuum. The PAW files are O, Si_GW, H, C and Cl_GW. Each energy is the difference of two self-consistent total energies, with and without the hole (ΔSCF). The hole is spherical and has no spin, and the rest of the core is frozen. The runs have no spin. The electron leaves the slab. Our own classical correction turns the thin slab, with a hole in every cell, into a thick solid with one hole. It treats the hole as a charge in a layered dielectric (after Komsa and Pasquarello, Phys. Rev. Lett. 110, 095505, 2013), whose permittivity is the slab's own answer to a field in r²SCAN. With a hole the bands' fillings are held, with few or no empty bands, so VASP's warnings of too few bands and of their order are expected. The energy is minimised until a step gains under 3 meV, or for at most 16 steps (twice, if those still gain over 30), in PBEsol from the ground state's orbitals, and then in each other functional from the last one's. That aims at the state which grows out of the ground state, though where the hole pulls an empty level down, electrons can drift into it. Charges are Bader's, from critic2, and count the hole's own. They're only a rough guide to a shift, since a hole makes its atom's basin swell, and the border between two atoms of one element moves easily. So a species' gain of Bader electrons overstates what the hole draws from the slab, most of all where its atom is bonded to the surface. A bond here is a distance within about 0.4 Å of the sum of two covalent radii.", "scale": "The calculation gives only differences, so each functional is made to match one measured line of each element, which no shift depends on: Cl 2p3/2 at 207.39 eV in HCl gas (as given by Beach, 1985); Si 2p3/2 at 107.1 eV in SiH4 gas (our estimate from the 107.3 eV that Ozaki et al., 2016 give for Si 2p, which we take for the doublet's centre); C 1s at 290.84 eV in CH4 gas (as given by Wang and Chong, 2025); O 1s at 539.9 eV in H2O gas (as given by Ozaki et al., 2016).", "known_errors": "Our lab check was on OH, water and small molecules on oxides, half of them on TiO₂. r²SCAN missed 14 measured shifts between two lines of one element in one sample by 0.30 eV on average, or 11% of their mean size (HSE06 by 0.31 eV and PBEsol by 0.29 eV), and by 1.1 at most, and had the right sign in 14 of the 14 of 0.2 eV or more. It missed 4 distances between lines of unlike elements by 0.34 eV on average, or 0.16% (HSE06 by 0.26 eV and PBEsol by 0.53 eV), and by 0.5 at most. That met our own marks. It had no case like this one, with such a species on this sort of substrate, so these values' errors may be larger. On the molecules by which we chose the PAW files, r²SCAN's shifts differed on average from those of all-electron PySCF, whose whole core relaxes, by 0.09 eV for Cl (3%; 7 molecules; 0.03 eV in the final-state part alone), 0.18 eV for Si (7%; 6 molecules; 0.11 eV in the final-state part alone), 0.05 eV for C (1%; 10 molecules; 0.03 eV in the final-state part alone) and 0.03 eV for O (2%; 8 molecules; 0.05 eV in the final-state part alone). In tests on a few insulators and semiconductors, a line moved by 0.03 eV on average and 0.16 at most with the holes twice as far apart, at the same coverage (21 holes, in PBEsol); by 0.03 eV on average and 0.10 at most with a thicker slab (9 holes, in PBEsol); by 0.01 eV on average and 0.08 at most with a finer k-mesh (15 holes, in PBEsol); by 0.03 eV on average and 0.13 at most with a cutoff of 600 eV and exact projectors (9 holes, in r²SCAN). Between our thin slabs of one compound, the distance of the substrate's own lines from each other varies by up to about 0.4 eV (0.7 in SrTiO₃). No shift of a surface species from a free molecule was checked against measurements, and such a one also has the error of the face's vacuum level. The lines are for this coverage, and include the field of the species in the other cells. In three PBEsol tests outside metals, a quarter of the coverage moved a line by 0.14 to 0.37 eV, or 14 to 27% of the species' change to the vacuum level. A line also depends on its structure: bonds 0.02 Å shorter moved one molecule's Hf 4f by 0.22 eV.", "substrate": {"about": "Its own lines are of a hole on one atom near the clean slab's middle, which is only 5 Å under its outermost atoms, moved by their initial-state shifts to the mean of that element's atoms there.", "binding_energy_eV": {"Si 2p3/2": {"r²SCAN": 108.09, "HSE06": 108.1, "PBEsol": 107.83}, "O 1s": {"r²SCAN": 537.34, "HSE06": 537.28, "PBEsol": 537.31}}, "standard_deviation_of_those_atoms'_levels_in_r²SCAN_eV": {"Si": 0.22, "O": 0.18}, "electronic_permittivity_in_the_slab's_middle_in_r²SCAN": 2.3, "change_of_the_vacuum_level_from_the_clean_face's_in_r²SCAN_eV": 0.25}, "lines": [{"line": "Cl 2p3/2", "atom": "Cl1", "which_is": "Cl, bonded to Si of the surface", "atoms_like_it_with_itself": 1, "bond_lengths_ang": {"surface Si": [2.02]}, "height_over_the_clean_face's_outermost_heavy_atom_ang": 0.4, "binding_energy_eV": {"r²SCAN": 205.42, "HSE06": 205.42, "PBEsol": 205.38}, "shifts": [{"from": "free Cl2's Cl bonded to Cl", "eV": {"r²SCAN": -2.5, "HSE06": -2.48, "PBEsol": -2.53}, "initial-state_part_in_r²SCAN_eV": -1.56, "final-state_part_in_r²SCAN_eV": -0.94}], "in_r²SCAN": {"bader_charge_without_and_with_the_hole_e": [-0.75, 0.06], "species'_gain_of_bader_electrons_with_the_hole": 0.18, "correction_for_the_hole's_images_already_included_eV": 2.34}}, {"line": "Cl 2p3/2", "atom": "Cl2", "which_is": "Cl, bonded to C of the surface", "atoms_like_it_with_itself": 1, "bond_lengths_ang": {"surface C": [1.79]}, "height_over_the_clean_face's_outermost_heavy_atom_ang": -0.6, "binding_energy_eV": {"r²SCAN": 205.03, "HSE06": 205.02, "PBEsol": 205.04}, "shifts": [{"from": "free Cl2's Cl bonded to Cl", "eV": {"r²SCAN": -2.89, "HSE06": -2.88, "PBEsol": -2.87}, "initial-state_part_in_r²SCAN_eV": -1.93, "final-state_part_in_r²SCAN_eV": -0.96}], "in_r²SCAN": {"bader_charge_without_and_with_the_hole_e": [-0.3, 0.27], "species'_gain_of_bader_electrons_with_the_hole": 0.42, "correction_for_the_hole's_images_already_included_eV": 2.28}}, {"line": "Si 2p3/2", "atom": "Si3", "which_is": "surface Si bonded to 3 O, and to Cl of the species", "atoms_like_it_with_itself": 1, "bond_lengths_ang": {"O": [1.62, 1.62, 1.63], "species Cl": [2.02]}, "height_over_the_clean_face's_outermost_heavy_atom_ang": -1.2, "binding_energy_eV": {"r²SCAN": 108.34, "HSE06": 108.39, "PBEsol": 108.1}, "shifts": [{"from": "the substrate's own line", "eV": {"r²SCAN": 0.26, "HSE06": 0.28, "PBEsol": 0.27}, "initial-state_part_in_r²SCAN_eV": 0.29, "final-state_part_in_r²SCAN_eV": -0.03}], "in_r²SCAN": {"bader_charge_without_and_with_the_hole_e": [3.16, 3.22], "correction_for_the_hole's_images_already_included_eV": 2.23}}, {"line": "C 1s", "atom": "C4", "which_is": "surface C bonded to 3 H, and to Cl of the species", "atoms_like_it_with_itself": 1, "bond_lengths_ang": {"H": [1.09, 1.09, 1.09], "species Cl": [1.79]}, "height_over_the_clean_face's_outermost_heavy_atom_ang": -0.9, "binding_energy_eV": {"r²SCAN": 291.2, "HSE06": 291.19, "PBEsol": 291.08}, "in_r²SCAN": {"bader_charge_without_and_with_the_hole_e": [0.04, -0.89], "correction_for_the_hole's_images_already_included_eV": 2.27}}, {"line": "O 1s", "atom": "O5", "which_is": "surface O bonded to 2 Si", "atoms_like_it_with_itself": 1, "bond_lengths_ang": {"Si": [1.61, 1.61]}, "height_over_the_clean_face's_outermost_heavy_atom_ang": -2.8, "binding_energy_eV": {"r²SCAN": 537.37, "HSE06": 537.32, "PBEsol": 537.35}, "shifts": [{"from": "the substrate's own line", "eV": {"r²SCAN": 0.04, "HSE06": 0.04, "PBEsol": 0.05}, "initial-state_part_in_r²SCAN_eV": -0.1, "final-state_part_in_r²SCAN_eV": 0.14}], "in_r²SCAN": {"bader_charge_without_and_with_the_hole_e": [-1.63, -0.9], "correction_for_the_hole's_images_already_included_eV": 2.13}}, {"line": "Si 2p3/2", "atom": "Si6", "which_is": "surface Si bonded to 4 O", "atoms_like_it_with_itself": 1, "bond_lengths_ang": {"O": [1.6, 1.61, 1.64, 1.64]}, "height_over_the_clean_face's_outermost_heavy_atom_ang": -2.2, "binding_energy_eV": {"r²SCAN": 108.09, "HSE06": 108.11, "PBEsol": 107.84}, "shifts": [{"from": "the substrate's own line", "eV": {"r²SCAN": 0.0, "HSE06": 0.01, "PBEsol": 0.01}, "initial-state_part_in_r²SCAN_eV": -0.11, "final-state_part_in_r²SCAN_eV": 0.11}], "in_r²SCAN": {"bader_charge_without_and_with_the_hole_e": [3.23, 3.48], "correction_for_the_hole's_images_already_included_eV": 2.16}}], "agreement_of_the_functionals": {"shifts_whose_sign_they_agree_on": 3, "shifts_whose_sign_they_disagree_on": 0, "other_shifts_within_0.1_eV_of_zero_in_one_or_more": 2, "their_mean_span": "0.02 eV, or 2% of the shifts' mean size"}, "clean_face's_top_atoms'_binding_energies_in_r²SCAN_eV": ["C bonded to 3 H and Si, 0.7 Å deep: 289.31", "Si bonded to 3 O and C, 1.6 Å deep: 107.43", "O bonded to 2 Si, 1.6 Å deep: 537.11", "Si bonded to 2 O and 2 C, 1.8 Å deep: 106.66", "Si bonded to 4 O, 2.1 Å deep: 108.08"], "structure": {"about": "In Å, with z along the outward normal. The atoms with lines are numbered, and the rest of the species and the slab's nearest atoms follow.", "cell_ang": [[12.048, 0.0, 0.0], [-0.184, 12.041, 0.0], [0.0, 0.0, 22.0]], "atoms": ["Cl1 0.00 0.00 0.00", "Cl2 -1.74 -3.49 -1.01", "Si3 -1.09 0.35 -1.66", "C4 0.00 -3.73 -1.35", "O5 -3.54 1.76 -3.24", "Si6 -3.73 0.29 -2.61", "H 0.32 -4.64 -0.86", "H 0.54 -2.87 -0.97", "H 0.13 -3.81 -2.43", "O -5.25 0.00 -2.18", "Si -3.88 3.16 -3.98", "O -0.78 1.85 -2.22", "O -2.68 0.27 -1.35", "O -0.75 -0.80 -2.76", "O -3.23 -0.92 -3.60", "O -4.46 2.72 -5.43", "O -4.92 3.97 -3.04", "O -2.65 4.12 -4.32", "Si -1.71 -1.34 -3.97", "Si -6.27 -1.31 -2.25", "H 2.93 -3.98 -0.54", "Si 0.34 2.70 -3.00", "H -3.91 -5.53 -0.36", "H -4.37 -2.85 -2.49", "H -4.92 -2.77 -0.82", "O -1.45 -2.93 -4.27", "O -5.97 0.54 -5.19", "H -2.79 -6.67 -1.09", "Si -5.89 2.07 -5.68", "O 1.03 1.65 -4.03"]}, "run_times": ["the ground state of a slab in VASP, in PBEsol and then r²SCAN and then HSE06, with its answer to a field (115 atoms): 937 s on 16 vCPUs (AMD EPYC).", "a core hole of a slab in VASP, in PBEsol and then r²SCAN and then HSE06, 6 runs (115 atoms): 382 to 989 s each on 16 vCPUs (AMD EPYC, Intel Xeon)."]}